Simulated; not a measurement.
{"formula": "Sr2Pd4AuSn3", "space_group": "P-4m2", "property": "plasma frequency and Fermi velocity", "method": {"name": "r²SCAN", "program": "The DFT code and BoltzTraP2 26.3.1", "known_error": "In our tests on 28 metals, its plasma frequencies missed the measured ones by 13% in the median and were mostly too high, most of all in the magnets Fe and FeSn, at 1.7 and 2.6 times the measured."}, "notes": ["BoltzTraP2 interpolated the bands from 594 irreducible k-points. The sums over the Fermi surface are at 300 K, without spin–orbit coupling. The plasma frequency is Drude's, unscreened. All electrons are taken to have one mean free path λ, which isn't calculated. Correlations that make electrons heavier are left out."], "structure": {"cell": {"a": 4.568, "c": 10.926}, "sites": [["Sr", "2g", 0, 0.5, 0.2565], ["Pd", "1a", 0, 0, 0], ["Pd", "1b", 0.5, 0.5, 0], ["Pd", "2g", 0, 0.5, 0.6367], ["Au", "1c", 0.5, 0.5, 0.5], ["Sn", "1d", 0, 0, 0.5], ["Sn", "2g", 0, 0.5, 0.8765]], "relaxed_in": "r²SCAN", "starting_structure": "a calculated one from the Alexandria database"}, "values": {"plasma_frequency_eV": 4.88, "rms_fermi_velocity_1e5_m_per_s": 6.77, "resistivity_times_mean_free_path_1e-16_ohm_m2": 14.3, "lowest_plasma_frequency_eV": 3.57, "highest_plasma_frequency_eV": 5.42, "resistivity_times_mean_free_path_along_best_axis_1e-16_ohm_m2": 11.5, "resistivity_times_mean_free_path_along_worst_axis_1e-16_ohm_m2": 27.7}, "ground_state": {"method": "r²SCAN", "program": "dft", "energy_above_hull_meV_per_atom": 34, "magnetic_order": "none"}, "notes_on_the_results": {"notes": ["The plasma frequency is 5.42 eV in the ab plane and 3.57 along c, with a root mean square of 4.88. On their own k-mesh, these sums have 0.45 states per eV and atom at the Fermi level.", "The resistivity times λ is 11.5 × 10⁻¹⁶ Ω m² in the ab plane and 27.7 along c, with a harmonic mean of 14.3."]}, "run_times": {"this_property": ["r²SCAN single point with band energies (10 atoms, 196 k-points, bands at 40 k-points): 30 s on 4 vCPUs (AMD EPYC).", "r²SCAN single point with band energies, 6 runs (10 atoms, 196 k-points): from 13 s (bands at 105 k-points) to 47 s (bands at 320 k-points) on 16 vCPUs (AMD EPYC), summing to 3.5 min.", "BoltzTraP2, band interpolation and Boltzmann transport, 4 runs (10 atoms): from 6 s (7 bands, 40 irreducible k-points) to 11 s (8 bands, 594 irreducible k-points) on 4 vCPUs (AMD EPYC), summing to 33 s.", "Together these used 61 vCPU-minutes."]}}